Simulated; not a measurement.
{"formula": "Nb3S", "space_group": "I-42m", "property": "relaxed structure and formation energy", "method": {"name": "r²SCAN", "program": "dft", "known_error": "On compounds other than oxides and halides in our tests, it missed measured formation enthalpies by 0.06 eV per atom and volumes by 1.6% on average. Its competing phases and elements may have used one too. Put on one zero, their energies agreed within 0.13 meV per atom in nine of ten, but about one magnetic run in fifty ended in another state."}, "notes": ["A learned potential took the relaxation's first steps, and DFT finished it. No distortion of lower symmetry was looked for, except any that an order of spins or orbitals brings, so the crystal may be unstable against one.", "The hull is built from a list of measured and predicted phases of these elements, in the same method. Most of those were relaxed by a learned potential and then loosely by DFT, which in a few left the potential's cell as it was.", "In our tests the cohesive energies of 22 transition metals missed by 0.4 eV per atom on average, and a compound carries its elements' errors in proportion.", "The states at the Fermi level are averaged over about 0.1 eV.", "A label such as Nb1 counts that element's sites, in the structure's order.", "The formation energy is relative to bcc Nb and orthorhombic S₈."], "structure": {"cell": {"a": 10.343, "c": 4.869}, "sites": [["Nb", "8f", 0.3584, 0, 0], ["Nb", "8i", 0.0932, 0.0932, 0.2401], ["Nb", "8i", 0.1996, 0.1996, 0.7167], ["S", "8g", 0.2894, 0, 0.5]], "relaxed_in": "r²SCAN", "before_relaxation": {"source": "a guess, made by putting other elements into another crystal's structure, and relaxing or resizing it with learned potentials", "space_group": "I-42m", "cell": {"a": 10.283, "c": 4.919}, "sites": [["Nb", "8f", 0.3583, 0, 0], ["Nb", "8i", 0.0945, 0.0945, 0.2388], ["Nb", "8i", 0.1989, 0.1989, 0.723], ["S", "8g", 0.291, 0, 0.5]]}}, "values": {"formation_energy_eV_per_atom": -0.567, "energy_above_hull_meV_per_atom": 49, "cohesive_energy_eV_per_atom": 6.13, "band_gap_eV": 0.0, "states_at_fermi_level_per_eV_per_atom": 0.5, "unenhanced_sommerfeld_coefficient_mJ_per_K2_per_mol_of_atoms": 1.17, "density_g_per_cm3": 7.93, "volume_Å3_per_atom": 16.28, "magnetic_order": "none", "dimensions_of_bonding": 3, "is_polar": false, "nearest_neighbours_Å": {"Nb–S": 2.5}, "neighbours": {"Nb1": "4 S (2 at 2.54 and 2 at 2.63 Å) and 11 Nb at 2.93 to 3.34 Å", "Nb2": "2 S at 2.58 Å and 12 Nb at 2.73 to 3.23 Å", "Nb3": "2 S at 2.50 Å (116° apart) and 11 Nb at 2.79 to 3.34 Å", "S": "8 Nb at 2.50 to 2.63 Å [SNb₈ square antiprism]"}, "lowest_mixture_of_other_formulas": [{"formula": "Nb14S5", "space_group": "Pnma", "share_of_atoms": 0.905, "formation_energy_eV_per_atom": -0.649, "structure_is_from": "the Materials Project"}, {"formula": "Nb7S", "space_group": "Cmcm", "share_of_atoms": 0.095, "formation_energy_eV_per_atom": -0.31, "structure_is_from": "our own calculations"}], "energy_above_that_mixture_meV_per_atom": 49}, "notes_on_the_results": {"notes": ["Through its 4 S, Nb1 shares edges with 5 Nb, and corners with 18 Nb (Nb–S–Nb 72 to 150°). Through their 2 S, Nb2 and Nb3 each share an edge with 1 Nb, and corners with 12 Nb (Nb–S–Nb 72 to 150°).", "Another structure of this formula, one built by analogy with a form of V₃S, in space group P4_2/nbc, lies 13 meV per atom above the crystal.", "The relaxed crystal is itself among the listed phases, one built by analogy with a form of V₃S.", "No lower state came from starting with parallel spins."]}, "run_times": {"relaxation_and_ground_state": ["The learned potential PET-MAD, first guess at the structure, which DFT may not use (16 atoms): 11 s on 4 vCPUs (AMD EPYC).", "r²SCAN single point, 5 runs (16 atoms): from 19 s (160 k-points, light settings) to 42 s (160 k-points, spin-polarised, light settings) on 4 vCPUs (AMD EPYC), summing to 2.8 min.", "r²SCAN relaxation (16 atoms, 160 k-points, 6 steps): 13 s on 16 vCPUs (AMD EPYC).", "r²SCAN single point with band energies (16 atoms, 160 k-points, bands at 129 k-points): 21 s on 16 vCPUs (AMD EPYC).", "Together these used 21 vCPU-minutes."]}}